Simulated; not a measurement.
{"formula": "PbTe", "space_group": "Fm-3m", "property": "point defect", "of": {"defect": "interstitial H"}, "method": {"name": "HSE06 supercell at one k-point, with the atoms relaxed from where r²SCAN+rVV10 left them after a search in PBEsol, and corrected for its size, with r²SCAN+rVV10's changes of energy in a larger supercell of 128 atoms", "program": "VASP 6.6.1, with our DFT code for the band gap and the permittivities, our DFT code for the step to the valence-band top, and pydefect 0.10.1 for the correction", "known_error": "Hydrogen's levels were 0.09 eV from measured ones on average in eight semiconductors; those tests had no larger supercell and no relaxation in the hybrid. Any check of this hybrid's levels against measurement, here or in the notes, used r²SCAN's step from the supercell's highest filled level to the valence-band top. None was repeated with the hybrid's own step, which is used here. That step is calculated in our DFT code, and is taken to be the same in VASP."}, "notes": ["Charges from +1 to −1 were calculated, in a supercell of 54 atoms whose images lie 13.8 Å apart. There, at one mean-value k-point, away from Γ, VASP relaxed ten defect structures with PBEsol, and then, with r²SCAN+rVV10, the best at each charge that the defect held. A relaxation stops, often at its first step in the second functional, once it is predicted to gain under 4 meV more in the first or 8 meV in the second, and that gain is counted. One that runs out of steps may have up to 50 meV left. The size correction (after Kumagai and Oba) uses a static permittivity of over 200.", "Only the nearest neighbours are listed, so longer bonds may be left out.", "The remaining notes are on the crystal's structure and ground state.", "The ground state's two gaps alone don't show whether spin–orbit coupling has inverted the bands.", "Without spin–orbit coupling, the gap in r²SCAN+rVV10 of a compound of Pb, Bi or Po can be far wider than the real one, as it is in PbTe and Bi₂Te₃.", "With spin–orbit coupling a gap in r²SCAN+rVV10 is usually too narrow, unless the bands are inverted, so it needn't be nearer the real one than the gap without."], "structure": {"cell": {"a": 6.492}, "sites": [["Pb", "4a", 0, 0, 0], ["Te", "4b", 0.5, 0.5, 0.5]], "relaxed_in": "r²SCAN+rVV10", "starting_structure": "a measured one from the Crystallography Open Database"}, "values": {"host_band_gap_eV": 1.15, "stable_charges": [1, -1], "transition_levels": [{"charges": "+1/-1", "above_valence_band_eV": 0.84, "below_conduction_band_eV": 0.31}]}, "ground_state": {"method": "r²SCAN+rVV10", "program": "our DFT code", "energy_above_hull_meV_per_atom": 0, "magnetic_order": "none"}, "notes_on_the_results": {"notes": ["VASP then relaxed the perfect cell and three of the defect's structures in HSE06, on the same lattice but without dispersion forces. The perfect cell's atoms hardly moved. The valence-band top is the perfect cell's highest level, moved by HSE06's own step from its k-point to the true top, and the gap of 1.1 eV is HSE06's by our DFT code. These values leave out spin–orbit coupling, which narrows the ground state's gap by 0.93 eV. The step from the perfect cell's highest filled level to the valence-band top is 0.33 eV, by two HSE06 runs in our DFT code on r²SCAN+rVV10's structures: the perfect supercell at its one k-point, and the crystal's own cell on a k-mesh. Having only one k-point shifts that level, usually downwards through the exact exchange, and counting the step from it cancels that error.", "With r²SCAN+rVV10, VASP also relaxed the states that are stable or nearly so in a larger supercell, of 128 atoms whose images lie 18.4 Å apart, and corrected them likewise. That changed their energies by +0.03 eV at +1, +0.06 eV at 0 and +0.10 eV at −1. HSE06 wasn't run in that cell, and its energies at those charges are given the same changes.", "As the Fermi level rises through the gap, the defect's charge goes from +1 to −1. (+1/−1) lies 0.84 eV above the valence-band top and 0.31 eV below the conduction-band bottom. It takes more than one electron at once (negative U), and there the charge 0 lies 0.31 eV higher.", "Counting from the valence-band top, the study from r²SCAN+rVV10's energies, in the same gap, has (+1/−1) at 0.78 eV.", "At a charge of +1, it has 1 Te at 1.70 Å. At a charge of −1, it has 2 Pb at 2.06 to 2.11 Å.", "The defect's own relaxation in HSE06 gained 0.03 eV at +1, 0.02 eV at 0 and 0.01 eV at −1.", "From H₂ gas at 1000 K and 1 bar, whatever else that would form, H⁺ costs 1.20 eV with the Fermi level at the valence-band top.", "The following capture's numbers are only for information, and aren't settled, since one of its two states isn't counted as stable. At a charge of 0 the defect can capture an electron from the conduction-band bottom, which frees 0.62 eV. The atoms then move, and give 0.73 eV to phonons, which is more than that, so it gives off no light. Of that relaxation, 0.03 eV is the correction for the cell's size, mostly for the ions' polarisation beyond it. The motion and its forces are only those within the cell. By the forces that set off that motion, the phonons' mean energy is 23 meV, and so the Huang–Rhys factor is 32. The two states' parabolas cross 0.00 eV up, which is the classical barrier to capture without light. Any error in HSE06's gap passes into these energies. This capture is at the level (0/−1), 0.53 eV above the valence-band top and 0.62 eV below the conduction-band bottom. That isn't among the levels above, since the state at a charge of 0 misses being stable by 0.31 eV where it comes nearest. In that state, with one unpaired electron, it has 1 Te at 1.74 Å."]}, "run_times": {"this_property": ["Our DFT code, r²SCAN single point, 2 runs (2 atoms): 3 s (8×8×8 k-mesh) and 6 s (5×5×5 k-mesh) on 4 vCPUs (Intel Xeon).", "Our DFT code, r²SCAN single point with band energies, 3 runs (2 atoms): from 3 s (5×5×5 k-mesh, bands at 47 k-points) to 5 s (5×5×5 k-mesh, bands at 13 k-points) on 4 vCPUs, summing to 12 s.", "Our DFT code, HSE06 single point with band energies (2 atoms, 6×6×6 k-mesh, bands at 1 k-point): 8 s on 16 vCPUs (AMD EPYC).", "Our DFT code, r²SCAN DFPT Γ-point phonons, permittivity and Born charges with their ground state (2 atoms, 7×7×7 k-mesh, 11×11×11 k-mesh for the density and further k-points of its own for the field's response): 38 s on 4 vCPUs (AMD EPYC).", "Our DFT code, r²SCAN DFPT Γ-point phonons with their ground state (2 atoms, 11×11×11 k-mesh): 12 s on 4 vCPUs (AMD EPYC).", "pydefect, finite-size charge corrections, 16 runs: 2 to 4 s each on 4 vCPUs, summing to 34 s.", "Our DFT code, HSE06 single point of the perfect supercell for the step to the valence-band top (54 atoms, 1 k-point): 22 s on 16 vCPUs (Intel Xeon).", "Our DFT code, HSE06 single point with band edges for the step to the valence-band top (2 atoms, 392 k-points): 8 s on 16 vCPUs (Intel Xeon).", "Its runs, timed or not, include those on the perfect crystal, and the semilocal search for the defect's structures."]}}